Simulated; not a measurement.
{"formula": "Zr3Ti2Rh3", "space_group": "Immm", "property": "magnetic ground state among collinear orders", "method": {"name": "r²SCAN", "program": "dft", "known_error": "On metals with no moment on V to Ni or in an f shell in our tests, it told rightly whether a magnet has a net moment or is an antiferromagnet in 4 of 7, gave moments to 7 of 18 that have no magnetic order, and made weak magnets' moments several times too large. Its competing phases and elements may have used any of our builds. Put on one zero, their energies agreed within 0.13 meV per atom in nine of ten, but about one magnetic run in fifty ended in another state."}, "notes": ["The moments are spins alone, and a site's is that within a sphere whose radius is about 0.4 of its atom's shortest bond.", "The polarisation is averaged over about 0.1 eV.", "r²SCAN can give a metal moments that are too large, or that the real one lacks, and can choose the wrong order."], "caution": "Some of these results are doubtful; see the notes after them.", "structure": {"cell": {"a": 3.367, "b": 4.466, "c": 18.617}, "sites": [["Zr", "2a", 0, 0, 0], ["Zr", "4j", 0.5, 0, 0.3753], ["Ti", "4i", 0, 0, 0.2419], ["Rh", "2c", 0.5, 0.5, 0], ["Rh", "4j", 0.5, 0, 0.1243]], "relaxed_in": "r²SCAN", "starting_structure": "a calculated one from the Alexandria database"}, "values": {"magnetic_order": "ferromagnetic", "kind_of_order_is_decided_in_this_method": false, "net_moment_μB_per_formula_unit": 1.15, "magnetisation_T": 0.096, "site_moments_μB": {"Ti": 0.45}, "spin_polarisation_at_fermi_level_percent": 4, "list_of_orders": [{"order": "parallel spins", "energy_meV_per_magnetic_atom": 0}, {"order": "spins opposed in 1/4 of the Ti–Ti pairs at 2.81 Å and none at 8.99 Å", "energy_meV_per_magnetic_atom": 2.4}, {"order": "spins opposed in none of the Ti–Ti pairs at 2.81 Å and all at 8.99 Å", "energy_meV_per_magnetic_atom": 4.9}, {"order": "spins opposed in half of the Ti–Ti pairs at 2.81 Å and none at 8.99 Å", "energy_meV_per_magnetic_atom": 6.4}]}, "ground_state": {"method": "r²SCAN", "program": "dft", "energy_above_hull_meV_per_atom": 94}, "notes_on_the_results": {"notes": ["By their coarse meshes of k-points, the list's energies can be several meV off.", "The magnetic order is undecided, since the lowest states are too close to rank with confidence. One of them has opposed spins and no net moment, and the values are for another.", "This is the lowest state found from 13 collinear starts. The list's distances and energies, per Ti, are from rougher runs with fewer k-points, on the structure relaxed from parallel spins. With the two compared states relaxed and with the full k-points, the best other state of short period (spins opposed in half of the pairs at 2.81 Å and none at 8.99 Å) lies 2.1 meV per Ti higher. An order that turns over less often, as with two layers up and two down, or unevenly, as with one spin in four, lies closer to parallel spins, at +1.2 meV per Ti with the full k-points, but isn't counted as the best other state. The list leaves out further states, from +6.9 up."]}}